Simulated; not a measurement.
{"formula": "YPSe3S", "space_group": "P-1", "property": "effective masses", "method": {"name": "r²SCAN+rVV10 without spin–orbit coupling or phonons, as the bare bands' conductivity masses, averaged over each edge's carriers at 300 K", "program": "The DFT code and BoltzTraP2 26.3.1", "known_error": "In our tests against HSE06 with spin–orbit coupling, r²SCAN's mean masses were 8% off for the electrons of 12 semiconductors and 13% off for the holes of nine, which were mostly too light."}, "notes": ["A carrier's mass is the harmonic mean over directions.", "The distance to the next band is the least at one k-point, among the states within 0.1 eV of the edge.", "Coordinates of k are in the reciprocal axes of the conventional cell.", "The remaining notes are on the crystal's structure and ground state.", "The gap in r²SCAN+rVV10 is typically 20 to 30% too narrow, by our tests."], "caution": "Some of these results are doubtful; see the notes after them.", "structure": {"cell": {"a": 6.612, "b": 6.849, "c": 7.009, "alpha": 83.98, "beta": 87.41, "gamma": 83.88}, "sites": [["Y", "2i", 0.2085, 0.2059, 0.0681], ["P", "2i", 0.3083, 0.7673, 0.7967], ["Se", "2i", 0.0928, 0.0353, 0.7312], ["Se", "2i", 0.1133, 0.532, 0.7531], ["Se", "2i", 0.3833, 0.7647, 0.104], ["S", "2i", 0.438, 0.2462, 0.3716]], "relaxed_in": "r²SCAN+rVV10", "starting_structure": "a calculated one from the Open Quantum Materials Database"}, "values": {"electron_mass_mₑ": 0.88, "electron_masses_by_direction_mₑ": {"at 14° from b": 0.57, "at 19° from the normal to the bc plane": 0.77, "at 15° from the normal to the ab plane": 3.0}, "electron_mass_within_layers_mₑ": 0.67, "electron_density_of_states_mass_mₑ": 1.5, "effective_density_of_conduction_states_at_300_K_per_cm3": 4.6e+19, "conduction_bottom_at": "near k = (0.07, 0.01, 0.3)", "distance_to_the_next_conduction_band_eV": 0.47, "hole_mass_mₑ": 1.3, "hole_masses_by_direction_mₑ": {"along b": 0.72, "at 5° from the normal to the ab plane": 1.5, "at 3° from the normal to the bc plane": 5.4}, "hole_mass_within_layers_mₑ": 1.3, "hole_density_of_states_mass_mₑ": 2.8, "effective_density_of_valence_states_at_300_K_per_cm3": 1.2e+20, "valence_top_at": "near k = (−0.26, 0.04, 0.11)", "distance_to_the_next_valence_band_eV": 0.05}, "ground_state": {"method": "r²SCAN+rVV10", "program": "dft", "energy_above_hull_meV_per_atom": 11, "magnetic_order": "none"}, "notes_on_the_results": {"notes": ["HSE06 puts the valence top at Γ, so the holes' masses may differ from these.", "The remaining notes are on the crystal's structure and ground state.", "Another structure of this formula, one from OQMD in space group P-1 too but with its atoms arranged differently, lies 10 meV per atom below the crystal."]}, "run_times": {"this_property": ["r²SCAN+rVV10 single point with band energies, 5 runs (12 atoms, 36 k-points): from 13 s (bands at 92 k-points) to 24 s (bands at 320 k-points) on 16 vCPUs (AMD EPYC), summing to 92 s.", "r²SCAN+rVV10 single point with band energies (12 atoms, 36 k-points, bands at 2 k-points): 14 s on 4 vCPUs (AMD EPYC).", "BoltzTraP2, band interpolation and Boltzmann transport (12 atoms, 6 bands, 596 irreducible k-points): 8 s on 4 vCPUs (AMD EPYC).", "Together these used 26 vCPU-minutes."]}}